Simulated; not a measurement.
{"formula": "Sr2MnHfS5", "space_group": "Cmc2_1", "property": "phonon spectrum", "method": {"name": "harmonic phonons by finite displacements in r²SCAN", "program": "The DFT code for the forces and phonopy 4.13 for the dynamical matrices, with our own scripts for the force constants, their interpolation and the sums", "known_error": "In our tests of r²SCAN on magnetic insulators, mostly with a U, the highest optical frequency at Γ, without any longitudinal shift, was typically 1% from the measured one and at worst 35% (17 crystals), and the entropy, which lacks the spins' part, up to 22% too low (4). Those tests had phonopy's usual interpolation, and not this one, which hasn't been tested against measurement. It's least sure for the softest sound waves, which it can make too stiff or too soft, and so for the displacements, above all in layers, chains or molecules."}, "notes": ["The force constants are from frozen waves at 8 distinct wavevectors, on a superlattice that is at least 7 Å across.", "Its magnetic state has less symmetry than its space group, as has any distortion that comes with it, which can split modes, and where it makes two kinds of one named point, the softer is listed.", "The LO–TO splitting is from Born charges and ε∞ found by perturbation theory with PBEsol+U, on the crystal as relaxed in PBEsol+U, with a U of 3.9 eV on Mn, so the longitudinal modes and the highest frequency are less sure than the rest.", "The optical frequencies at Γ are without the shift of the longitudinal modes.", "On a superlattice under 10 Å across the displacements may be off by 5% or more, since it has few of the long waves on which they rest.", "The sums over the modes are given whether or not the crystal survives to each temperature, and leave out anharmonicity, thermal expansion and the spins' part.", "An instability between the calculated wavevectors could be missed, as could a weak one to a uniform strain.", "The Debye temperature is that of a Debye spectrum with the same mean frequency, and can lie far from the usual one, which rests on the sound waves.", "Wavevectors q are in the reciprocal axes of the conventional cell. After ≡ comes the shortest equivalent one.", "The values leave out spin–orbit coupling.", "The remaining notes are on the crystal's structure and ground state.", "r²SCAN can choose the wrong magnetic order, or give one to a crystal that really has none."], "caution": "The crystal's structure or ground state is in some doubt; see the notes after the results.", "values": {"has_imaginary_modes": false, "highest_frequency_cm-1": 361, "optical_frequencies_at_gamma_cm-1": [39, 41, 54, 59, 66, 68, 70, 73, 86, 89, 90, 94, 95, 104, 106, 107, 113, 116, 127, 142, 149, 157, 162, 189, 192, 193, 197, 207, 211, 212, 215, 218, 221, 222, 228, 237, 241, 247, 255, 270, 273, 278, 290, 294, 296, 321, 321, 324, 326, 336, 358], "highest_longitudinal_frequency_at_gamma_cm-1": 360, "frequencies_at_zone_boundary_cm-1": {"q = (0, 0, 1/2)": [29, 29, 29, 29, 45, 45, 58, 58, 66, 66, 82, 82, 89, 89, 100, 100, 101, 101, 113, 113, 127, 127, 149, 149, 154, 154, 193, 193, 195, 195, 214, 214, 214, 214, 224, 224, 225, 225, 242, 242, 256, 256, 276, 276, 287, 287, 294, 294, 321, 321, 326, 326, 355, 355], "q = (1, 0, 0) ≡ (0, 1, 0)": [34, 36, 37, 41, 46, 51, 53, 63, 66, 70, 79, 81, 84, 86, 89, 95, 98, 104, 113, 116, 121, 123, 144, 146, 156, 161, 188, 190, 193, 196, 211, 214, 216, 220, 221, 225, 228, 230, 241, 245, 249, 266, 273, 277, 291, 294, 306, 307, 321, 321, 326, 333, 339, 361], "q = (1, 0, 1/2) ≡ (0, 1, 1/2)": [39, 39, 39, 39, 46, 46, 59, 59, 61, 61, 83, 83, 87, 87, 99, 99, 101, 101, 110, 110, 122, 122, 150, 150, 151, 151, 188, 188, 194, 194, 214, 214, 218, 218, 224, 224, 226, 226, 247, 247, 257, 257, 275, 275, 293, 293, 303, 303, 321, 321, 326, 326, 355, 355], "q = (1/2, 1/2, 0)": [52, 54, 61, 62, 78, 82, 86, 86, 91, 93, 98, 99, 101, 106, 114, 115, 118, 119, 124, 127, 140, 144, 157, 165, 183, 187, 194, 195, 212, 213, 217, 220, 221, 223, 231, 234, 241, 245, 248, 251, 259, 260, 262, 266, 274, 276, 291, 293, 299, 312, 322, 322, 339, 350], "q = (1/2, 1/2, 1/2)": [53, 53, 62, 62, 80, 80, 87, 87, 93, 93, 97, 97, 105, 105, 112, 112, 118, 118, 126, 126, 143, 143, 161, 161, 186, 186, 194, 194, 213, 213, 217, 217, 225, 225, 230, 230, 242, 242, 249, 249, 259, 259, 267, 267, 274, 274, 292, 292, 305, 305, 321, 321, 345, 345]}, "dispersion_cm-1": {"(ζ, 0, 0)": {"ζ = 0": [0, 0, 0, 39, 41, 59, 62, 66, 68, 70, 73, 86, 89, 94, 95, 98, 104, 106, 107, 113, 116, 127, 149, 157, 162, 189, 189, 192, 197, 197, 207, 211, 212, 218, 221, 222, 227, 237, 241, 247, 255, 270, 273, 273, 278, 290, 294, 296, 321, 324, 326, 335, 336, 358], "ζ = 1/2*": [52, 54, 61, 62, 79, 80, 88, 89, 89, 93, 97, 98, 102, 109, 112, 114, 117, 118, 124, 128, 140, 144, 157, 165, 182, 188, 194, 195, 212, 217, 217, 218, 221, 222, 231, 234, 241, 245, 247, 251, 260, 260, 262, 266, 274, 276, 291, 293, 299, 311, 322, 322, 339, 350], "ζ = 1": [34, 36, 37, 41, 46, 51, 53, 63, 66, 70, 79, 81, 84, 86, 89, 95, 98, 104, 113, 116, 121, 123, 144, 146, 156, 161, 188, 190, 193, 196, 211, 214, 216, 220, 221, 225, 228, 230, 241, 245, 249, 266, 273, 277, 291, 294, 306, 307, 321, 321, 326, 333, 339, 361]}, "(0, ζ, 0)": {"ζ = 0": [0, 0, 0, 39, 41, 54, 60, 66, 68, 70, 73, 86, 89, 90, 95, 96, 105, 105, 107, 113, 116, 127, 142, 149, 157, 162, 189, 193, 195, 197, 207, 211, 212, 215, 220, 221, 228, 237, 240, 246, 255, 266, 270, 278, 289, 294, 294, 312, 321, 321, 326, 333, 336, 360], "ζ = 1/2*": [21, 25, 36, 40, 44, 51, 54, 59, 67, 69, 79, 83, 87, 87, 94, 95, 103, 105, 111, 114, 117, 126, 144, 148, 156, 161, 189, 192, 193, 196, 209, 213, 216, 217, 221, 222, 228, 235, 239, 245, 252, 267, 271, 277, 292, 292, 300, 311, 321, 321, 326, 333, 337, 361], "ζ = 1": [34, 36, 37, 41, 46, 51, 53, 63, 66, 70, 79, 81, 84, 86, 89, 95, 98, 104, 113, 116, 121, 123, 144, 146, 156, 161, 188, 190, 193, 196, 211, 214, 216, 220, 221, 225, 228, 230, 241, 245, 249, 266, 273, 277, 291, 294, 306, 307, 321, 321, 326, 333, 339, 361]}, "(0, 0, ζ)": {"ζ = 0": [0, 0, 0, 39, 47, 54, 59, 66, 68, 71, 73, 86, 90, 94, 95, 101, 104, 105, 107, 115, 116, 129, 142, 149, 157, 162, 192, 193, 193, 197, 208, 212, 215, 218, 221, 222, 227, 228, 241, 243, 247, 269, 270, 273, 283, 290, 294, 296, 321, 321, 324, 327, 350, 358], "ζ = 1/4*": [16, 16, 22, 37, 42, 55, 56, 64, 66, 70, 74, 88, 89, 90, 97, 101, 102, 104, 110, 114, 121, 129, 144, 150, 154, 160, 192, 193, 194, 196, 210, 213, 215, 217, 222, 222, 226, 227, 241, 243, 250, 263, 274, 276, 283, 290, 294, 295, 321, 321, 325, 326, 352, 357], "ζ = 1/2": [29, 29, 29, 29, 45, 45, 58, 58, 66, 66, 82, 82, 89, 89, 100, 100, 101, 101, 113, 113, 127, 127, 149, 149, 154, 154, 193, 193, 195, 195, 214, 214, 214, 214, 224, 224, 225, 225, 242, 242, 256, 256, 276, 276, 287, 287, 294, 294, 321, 321, 326, 326, 355, 355]}}, "density_of_states": {"bin_width_cm-1": 20, "percent_of_modes": [0, 1, 6, 7, 10, 10, 5, 5, 1, 8, 8, 8, 7, 6, 6, 3, 4, 3, 0]}, "mean_frequency_cm-1": 183, "mean_frequency_by_element_cm-1": {"Sr": 110, "Mn": 165, "Hf": 104, "S": 232}, "debye_temperature_of_the_mean_frequency_K": 351, "widest_gap_cm-1": 0, "zero_point_energy_meV_per_atom": 34.1, "vibrational_free_energy_meV_per_atom": {"50 K": 33, "100 K": 30, "200 K": 11, "298 K": -18, "600 K": -149, "1000 K": -383}, "vibrational_entropy_J_per_K_mol_atoms": {"50 K": 3.8, "100 K": 11.2, "200 K": 23.9, "298 K": 32.8, "600 K": 49.5, "1000 K": 62.1}, "isochoric_heat_capacity_J_per_K_mol_atoms": {"50 K": 7.0, "100 K": 14.7, "200 K": 21.2, "298 K": 23.1, "600 K": 24.5, "1000 K": 24.8}, "isochoric_specific_heat_at_298_K_J_per_g_K": 0.365, "mean_on_site_force_constant_N_per_m": {"Sr": 75, "Mn": 121, "Hf": 155, "S": 111}, "rms_displacement_along_one_axis_at_298_K_Å": {"Sr": 0.113, "Mn": 0.115, "Hf": 0.093, "S": 0.097}, "rms_displacement_along_one_axis_at_0_K_Å": {"Sr": 0.046, "Mn": 0.051, "Hf": 0.035, "S": 0.052}, "rms_displacement_by_axis_at_298_K_Å": {"Sr": {"a": 0.089, "b": 0.113, "c": 0.132}, "Mn": {"a": 0.106, "b": 0.127, "c": 0.11}, "Hf": {"a": 0.089, "b": 0.088, "c": 0.101}, "S": {"a": 0.091, "b": 0.097, "c": 0.103}}}, "structure": {"cell": {"a": 3.903, "b": 17.074, "c": 12.56}, "sites": [["Sr", "4a", 0, 0.1006, 0], ["Sr", "4a", 0, 0.1276, 0.3618], ["Mn", "4a", 0, 0.4412, 0.2281], ["Hf", "4a", 0, 0.2136, 0.6496], ["S", "4a", 0, 0.0641, 0.6208], ["S", "4a", 0, 0.2787, 0.0122], ["S", "4a", 0, 0.302, 0.286], ["S", "4a", 0, 0.3579, 0.6728], ["S", "4a", 0, 0.5009, 0.3945]], "relaxed_in": "r²SCAN", "starting_structure": "a calculated one from the Alexandria database"}, "ground_state": {"method": "r²SCAN", "program": "dft", "energy_above_hull_meV_per_atom": 24, "magnetic_order": "antiferromagnetic"}, "notes_on_the_results": {"notes": ["For the interpolation, each force constant, apart from the dipoles' part, which is summed by Ewald's method, is shared among its pair's periodic images, with weights that fall as the seventh power of their distance, and the shares are then adjusted to meet Born and Huang's conditions of rotational invariance and zero stress. That leaves the modes at the superlattice's own wavevectors as they were calculated.", "The zone's boundary is listed only where a wave doubles the cell. The softest mode there has 34% of its kinetic energy on Sr, 34% on Hf and 25% on S, and moves the atoms mostly along b. Sr moves furthest.", "The spectrum has no gap wider than 6 cm⁻¹.", "The forces are those of its calculated antiferromagnetic order at 0 K.", "The dispersion's lines are in the reciprocal axes of the conventional cell, and run from Γ up to the wave that doubles the primitive cell. A point with * is interpolated, which is least sure for the lowest branches, and can make a real mode imaginary, or an imaginary one real. At ζ = 0 the longitudinal modes have their shift for that direction. On a superlattice under 10 Å across, a low mode with * can be off by half or more, as one was in our test of HfVGe. The moments make some equivalent directions unlike. Each line is only one of those, and its indices don't say which.", "The remaining notes are on the crystal's structure and ground state.", "Without a U, the gap in r²SCAN of a compound with moments on an open d shell can be several times too narrow."]}, "run_times": {"this_property": ["r²SCAN single point, 244 runs (spin-polarised): from 36 s (36 atoms, 32 k-points) to 3.1 min (72 atoms, 16 k-points) on 16 vCPUs (AMD EPYC), summing to 7.4 h.", "PBEsol+U single point (36 atoms, 12 k-points, spin-polarised): 64 s on 4 vCPUs (AMD EPYC).", "PBEsol+U single point (36 atoms, 60 k-points, spin-polarised): 51 s on 16 vCPUs (AMD EPYC).", "PBEsol+U relaxation (36 atoms, 12 k-points, spin-polarised, 8 steps): 40 s on 16 vCPUs (AMD EPYC).", "PBEsol+U single point with band energies, 3 runs (36 atoms, 60 k-points, spin-polarised): from 67 s (bands at 10 k-points) to 2.5 min (bands at 62 k-points) on 16 vCPUs (AMD EPYC), summing to 5.1 min.", "PBEsol+U DFPT permittivity and Born charges with their ground state (36 atoms, 36 k-points, further k-points of its own for the field's response, spin-polarised): 5.8 min on 16 vCPUs (AMD EPYC).", "phonopy, phonon spectrum and thermal properties from given force constants (18 atoms): 5 s on 4 vCPUs (AMD EPYC).", "phonopy, phonon spectrum and thermal properties from given force constants (18 atoms): 34 s on 1 vCPU (Intel Xeon).", "phonopy, phonon density of states from given force constants (18 atoms): 9 s on 1 vCPU (Intel Xeon).", "phonopy, phonon dispersion from given force constants (18 atoms): 1 s on 1 vCPU (Intel Xeon).", "Together these used 121 vCPU-hours."]}}